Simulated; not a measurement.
{"formula": "Cu2SiO3", "space_group": "Imm2", "property": "phonon spectrum", "method": {"name": "harmonic phonons by finite displacements in r²SCAN", "program": "Our DFT code for the forces and phonopy 4.13 for the interpolation, with our own scripts for the force constants and sums", "known_error": "In our tests of r²SCAN, 11 of 136 crystals with a measured structure had an imaginary mode, and in 7 crystals whose lowest mode was at 20i to 73i cm⁻¹, VASP's lay within 9 cm⁻¹ of it."}, "notes": ["The force constants are from frozen waves at 18 distinct wavevectors, on a superlattice that is at least 11 Å across.", "The LO–TO splitting is from Born charges and ε∞ found by perturbation theory in our DFT code with r²SCAN.", "The optical frequencies at Γ are without the shift of the longitudinal modes.", "The zone's boundary is listed only where a wave doubles the cell.", "The dispersion's lines are in the reciprocal axes of the conventional cell, and run from Γ up to the wave that doubles the primitive cell. A point with * is interpolated, which is least sure for the lowest branches, and can make a real mode imaginary. At ζ = 0 the longitudinal modes have their shift for that direction.", "A negative frequency is an imaginary one.", "Wavevectors q are in the reciprocal axes of the conventional cell. After ≡ comes the shortest equivalent one.", "The remaining notes are on the crystal's structure and ground state.", "r²SCAN binds monovalent Cu in oxides too weakly against divalent Cu and the metal, by about 0.1 eV for each Cu atom in our test against measurement. So it makes Cu₂O unstable against CuO and Cu, though the real one is stable.", "r²SCAN puts Cu's and Ag's filled d levels too high, so such a compound's gap is typically 0.8 to 1.5 eV too narrow, and can close."], "caution": "Some of these results are doubtful; see the notes after them.", "values": {"has_imaginary_modes": true, "most_imaginary_frequency_cm-1": -117, "most_imaginary_at": "Γ", "highest_frequency_cm-1": 1042, "optical_frequencies_at_gamma_cm-1": [-117, 37, 111, 112, 226, 228, 303, 327, 378, 481, 501, 689, 844, 923, 928], "highest_longitudinal_frequency_at_gamma_cm-1": 1040, "frequencies_at_zone_boundary_cm-1": {"q = (0, 0, 1) ≡ (0, 1, 0)": [-79, 34, 34, 99, 112, 143, 152, 208, 222, 228, 364, 385, 481, 524, 692, 844, 917, 1042], "q = (0, 1/2, 1/2)": [-64, -46, 62, 92, 93, 100, 136, 223, 228, 260, 342, 382, 464, 500, 722, 844, 932, 946], "q = (1/2, 1/2, 0)": [36, 60, 93, 95, 123, 162, 267, 292, 337, 370, 373, 465, 489, 546, 798, 835, 865, 903], "q = (1/2, 0, 1/2)": [44, 53, 95, 98, 121, 159, 270, 300, 341, 353, 373, 480, 485, 552, 790, 833, 859, 900]}, "dispersion_cm-1": {"(ζ, 0, 0)": {"ζ = 0": [-67, 0, 0, 0, 37, 111, 112, 226, 228, 303, 378, 388, 481, 501, 689, 915, 923, 928], "ζ = 1/4*": [29, 51, 71, 78, 122, 133, 190, 215, 309, 361, 401, 463, 475, 511, 682, 864, 913, 941], "ζ = 1/2": [37, 59, 91, 95, 123, 165, 270, 283, 356, 356, 373, 470, 485, 546, 798, 835, 865, 902], "ζ = 3/4*": [-48, 50, 72, 95, 139, 187, 188, 201, 317, 345, 395, 469, 478, 505, 682, 847, 930, 947], "ζ = 1": [-79, 34, 34, 99, 112, 143, 152, 208, 222, 228, 364, 385, 481, 524, 692, 844, 917, 1042]}, "(0, ζ, 0)": {"ζ = 0": [-117, 0, 0, 0, 37, 112, 115, 226, 238, 303, 327, 403, 481, 525, 689, 844, 923, 1040], "ζ = 1/4*": [-111, 17, 20, 39, 48, 109, 126, 218, 242, 286, 339, 401, 481, 524, 690, 844, 923, 1040], "ζ = 1/2": [-96, 28, 32, 57, 84, 111, 147, 206, 245, 256, 353, 395, 481, 524, 691, 844, 920, 1041], "ζ = 3/4*": [-83, 33, 34, 92, 97, 126, 160, 206, 225, 240, 361, 388, 481, 524, 691, 844, 918, 1042], "ζ = 1": [-79, 34, 34, 99, 112, 143, 152, 208, 222, 228, 364, 385, 481, 524, 692, 844, 917, 1042]}, "(0, 0, ζ)": {"ζ = 0": [-117, 0, 0, 0, 37, 111, 121, 228, 237, 303, 327, 378, 494, 501, 707, 844, 928, 957], "ζ = 1/4*": [-98, 20, 40, 51, 70, 110, 120, 217, 238, 291, 330, 380, 482, 498, 714, 844, 930, 950], "ζ = 1/2": [-64, -46, 63, 93, 93, 99, 136, 212, 239, 260, 342, 381, 465, 499, 722, 844, 934, 943], "ζ = 3/4*": [-70, -17, 55, 95, 110, 117, 149, 217, 224, 234, 357, 383, 469, 512, 709, 844, 921, 988], "ζ = 1": [-79, 34, 34, 99, 112, 143, 152, 208, 222, 228, 364, 385, 481, 524, 692, 844, 917, 1042]}}, "density_of_states": {"bin_width_cm-1": 100, "percent_of_modes": [19, 14, 11, 13, 12, 4, 2, 3, 7, 10, 0], "percent_imaginary": 4.3}, "mean_frequency_cm-1": null, "zero_point_energy_meV_per_atom": null, "vibrational_entropy_J_per_K_mol_atoms": null, "isochoric_heat_capacity_J_per_K_mol_atoms": null}, "structure": {"cell": {"a": 2.834, "b": 10.689, "c": 4.382}, "sites": [["Cu", "4d", 0, 0.278, 0], ["Si", "2a", 0, 0, 0.0418], ["O", "2b", 0, 0.5, 0.341], ["O", "4d", 0, 0.1264, 0.2458]], "relaxed_in": "r²SCAN", "starting_structure": "a guess, made by putting other elements into a known structure and scaling its cell"}, "ground_state": {"method": "r²SCAN", "program": "our DFT code", "energy_above_hull_meV_per_atom": 231, "magnetic_order": "none"}, "notes_on_the_results": {"notes": ["There are imaginary modes at 13 of the 18 wavevectors that were calculated. The lowest calculated mode is 117i cm⁻¹ at Γ. It has 42% of its kinetic energy on O, 37% on Cu and 21% on Si, and moves the atoms mostly along a. O moves furthest. So the crystal would distort at 0 K, unless zero-point motion prevents it. Heat can make such a structure stable, which harmonic phonons can't show.", "The sums over the modes don't count as values, since they need every mode to be real. With every imaginary mode, which is 4.3% of all, taken as a real one of the same size, the sums over the zone give a mean frequency of 378 cm⁻¹, a zero-point energy of 70.3 meV per atom, and at 298 K an entropy of 24.5 and a heat capacity of 18.4 J/(K·mol of atoms). The lowest gap in the spectrum runs from 552 to 679 cm⁻¹.", "The remaining notes are on the crystal's structure and ground state.", "The crystal's relaxation moved far from the starting structure."]}, "run_times": {"this_property": ["Our DFT code, r²SCAN single point (6 atoms, 960 k-points): 32 s on 4 vCPUs (Intel Xeon).", "Our DFT code, r²SCAN single point, 188 runs: from 5 s (6 atoms, 960 k-points) to 1.8 min (24 atoms, 240 k-points) on 16 vCPUs, summing to 1.8 h.", "Our DFT code, r²SCAN DFPT permittivity and Born charges with their ground state (6 atoms, 432 k-points, further k-points of its own for the field's response): 18 s on 16 vCPUs (AMD EPYC).", "phonopy, phonon spectrum and thermal properties from given force constants (6 atoms): 4 s on 4 vCPUs (AMD EPYC).", "phonopy, phonon density of states from given force constants (6 atoms): 5 s on 4 vCPUs (AMD EPYC).", "phonopy, phonon dispersion from given force constants (6 atoms): 3 s on 4 vCPUs (AMD EPYC).", "Together these used 29 vCPU-hours."]}}